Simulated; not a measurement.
{"formula": "LuAg4", "space_group": "I4/m", "property": "Bader charges", "method": {"name": "r²SCAN, with Bader's analysis of the density", "program": "our DFT code", "known_error": "In our tests on over 100 crystals, our DFT code's and VASP's mean charges of an element differed by 0.01 e in the median, and by about 0.3 e at most, in perchlorates, where our DFT code's match a calculation with all the electrons."}, "notes": ["A Bader charge is not an oxidation state: in a salt it's usually smaller, and in an alloy it also counts how the atoms share the space.", "Our own script averages the atoms' charges, and gives any maximum of the density on a bond between two like atoms of a non-metal or metalloid to those atoms.", "Electrons between the atoms, as in an electride, count as an atom's unless the density has a maximum there."], "values": {"mean_charges_e": {"Lu": 1.66, "Ag": -0.41}, "mean_basin_volumes_Å3": {"Lu": 14.4, "Ag": 19.7}}, "structure": {"cell": {"a": 6.707, "c": 4.137}, "sites": [["Lu", "2a", 0, 0, 0], ["Ag", "8h", 0.1964, 0.4023, 0]], "relaxed_in": "r²SCAN", "starting_structure": "a measured one from the Crystallography Open Database"}, "ground_state": {"method": "r²SCAN", "program": "our DFT code", "energy_above_hull_meV_per_atom": 0, "magnetic_order": "none"}, "run_times": {"this_property": ["Our DFT code, r²SCAN single point with Bader charges (5 atoms, 1,215 k-points): 23 s on 4 vCPUs (AMD EPYC)."]}}